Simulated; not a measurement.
{"formula": "SrBiO3", "space_group": "R-3", "property": "elastic stiffness", "method": {"name": "r²SCAN, from the stresses under small strains with the atoms relaxed, at 0 K", "program": "dft", "known_error": "In our tests of r²SCAN on semiconductors and insulators without moments, the bulk modulus was typically 6% from the measured one (167 crystals), and the shear modulus 4%, mostly too high (57)."}, "notes": ["The values leave out spin–orbit coupling."], "caution": "Some of these results are doubtful; see the notes after them.", "structure": {"cell": {"a": 6.104, "c": 14.571}, "sites": [["Sr", "6c", 0, 0, 0.2382], ["Bi", "3a", 0, 0, 0], ["Bi", "3b", 0, 0, 0.5], ["O", "18f", 0.0258, 0.4198, 0.7513]], "relaxed_in": "r²SCAN", "starting_structure": "a guess, made by putting other elements into another crystal's structure, and relaxing or resizing it with learned potentials"}, "values": {"bulk_modulus_GPa": null, "shear_modulus_GPa": null, "young_modulus_GPa": null, "poisson_ratio": null, "elastically_stable": null, "elastic_constants_GPa": null, "density_g_per_cm3": 7.3}, "ground_state": {"method": "r²SCAN", "program": "dft", "energy_above_hull_meV_per_atom": 23, "magnetic_order": "none"}, "notes_on_the_results": {"notes": ["A strain of about 1% moves atoms by up to 0.43 Å, too far for the stresses to be taken as linear in it, so there are no reliable elastic constants. The crystal is very soft along that motion, or unstable. Atoms of the site O move furthest, one of them roughly along [11−1], under the strain ε₃ = +1%, ε₄ = +1.5% (x along a and y in the plane of a and b).", "A linear fit to the stresses all the same gives, in GPa, C₁₁ = 209, C₁₂ = 100, C₁₃ = 80.6, C₃₃ = 154, C₄₄ = 9.1, C₁₄ = −22.5, C₁₅ = 13.1 (atoms relaxed under strains of about 1%, x along a and y in the plane of a and b). By those the crystal would be mechanically unstable, but such a fit can't show that it is. These numbers may be far off, and don't count as results.", "The remaining notes are on the crystal's structure and ground state.", "The crystal lies 23 meV per atom above another structure of this formula, a measured one (COD 1008815) in space group P2_1/c.", "At its size, the gap in r²SCAN is typically 20 to 40% too narrow, by our tests, and can be under half the real one."]}, "run_times": {"this_property": ["r²SCAN relaxation in a fixed cell for the elastic constants, 4 runs (10 atoms, 7×7×7 k-mesh): from 23 s (4 steps) to 55 s (8 steps) on 16 vCPUs (AMD EPYC), summing to 2.4 min."]}}